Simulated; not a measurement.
{"formula": "Ba2Mn3Sb2O2", "space_group": "I4/mmm", "property": "vacancy", "of": {"defect": "Ba vacancy", "charge": 0}, "method": {"name": "r²SCAN supercell, relaxed in a fixed cell", "program": "dft", "known_error": "In 25 pure metals the vacancy's energy was 0.3 eV from the measured one on average and up to 1.1 eV off; no alloy or metallic compound was checked, and of magnetic compounds only two oxides, whose O vacancies were 0.3 and 0.9 eV too high."}, "notes": ["It is in an antiferromagnetic supercell of 90 atoms that repeats every 9.7 Å.", "In the compound the chemical potential of Ba is at most its element's, and wherever it is lower, the vacancy costs less by as much.", "The values leave out spin–orbit coupling.", "The remaining notes are on the crystal's structure and ground state.", "r²SCAN can give a metal moments that are too large, or that the real one lacks, and can choose the wrong order.", "r²SCAN's large moments on Mn made several metals' volumes over 5% too large in our tests."], "caution": "The crystal's structure or ground state is in some doubt; see the notes after the results.", "values": {"formation_energy_with_its_atom_put_in_its_element_eV": 3.01, "the_same_with_no_atom_moved_eV": 4.3, "element_as": "bcc Ba (space group Im-3m)", "change_of_net_moment_muB": 0.0}, "structure": {"cell": {"a": 4.337, "c": 20.983}, "sites": [["Ba", "4e", 0, 0, 0.4176], ["Mn", "2a", 0, 0, 0], ["Mn", "4d", 0, 0.5, 0.25], ["Sb", "4e", 0, 0, 0.1706], ["O", "4c", 0, 0.5, 0]], "relaxed_in": "r²SCAN", "starting_structure": "a calculated one from the Materials Project"}, "ground_state": {"method": "r²SCAN", "program": "dft", "energy_above_hull_meV_per_atom": 9, "magnetic_order": "antiferromagnetic"}, "notes_on_the_results": {"notes": ["Relaxing moves the nearest atoms: 4 O by 0.11 Å outwards.", "A learned potential (PET-OMat) gave DFT its first guess. It also pushed the atoms around this vacancy to look for other minima, and the lowest that it reached in that way led DFT to the same energy as another starting structure. Also relaxed: the same site from the undistorted crystal, 0.07 eV higher (its largest move is Mn's 0.33 Å).", "The remaining notes are on the crystal's structure and ground state.", "In its magnetic order, a distortion shifts atoms by up to 0.01 Å, which is averaged out in the structure that is given.", "The ground state's bands, in r²SCAN, touch or overlap only slightly, and that functional can close a real gap."]}, "run_times": {"this_property": ["The learned potential PET-OMat, relaxations of a supercell with a vacancy (89 atoms, 1 defect position): 76 s on 16 vCPUs (AMD EPYC).", "r²SCAN relaxation in a fixed cell, 4 runs (9 k-points, spin-polarised): from 5.8 min (89 atoms, 11 steps) to 7.8 min (90 atoms, 10 steps) on 16 vCPUs (AMD EPYC), summing to 28 min.", "r²SCAN single point, 3 runs (spin-polarised): from 21 s (18 atoms, 45 k-points) to 90 s (89 atoms, 9 k-points) on 16 vCPUs (AMD EPYC), summing to 3.1 min.", "r²SCAN single point, 2 runs (89 atoms, 90 k-points, spin-polarised): 9.3 to 12 min each on 32 vCPUs.", "Together these used 20 vCPU-hours.", "Its runs, timed or not, include those on the perfect crystal, but not any shared ones behind its element's energy."]}}